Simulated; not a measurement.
{"formula": "In2O3", "crystal": "In2O3", "space_group": "Ia-3", "property": "how much a point defect lowers the lattice thermal conductivity", "of": {"defect": "a vacancy on In's site", "site": "24d (0.2838, 0, 0.25)", "charge": -3, "unpaired_electrons": 0, "masses_amu": {"In": 114.8}, "1e20_per_cm3_as_percent_of_the_atoms": 0.13}, "series": ["Defects on In's site in In2O3, at a charge of −3, as scatterers of heat", "A vacancy on In's site in In2O3, at 24d (0.2838, 0, 0.25), at each charge, as a scatterer of heat", "A vacancy on In's site in different crystals, at a charge of −3, as a scatterer of heat"], "method": {"programs": "VASP 6.6.1 for the forces, phono3py 4.13 for three-phonon scattering and the Boltzmann equation, FourPhonon 1.3 for four-phonon scattering, and our own scripts for the sum over the three lowest branches, isotope scattering (by Tamura's formula), relaxations, force constants and T-matrix", "steps": ["The defect was relaxed in r²SCAN from only 3 starting structures, which ended within 0.01 eV of each other, and the lowest was kept, so a lower structure may have been missed. Its charge and spin were chosen to give a closed shell, and we haven't checked that this charge is the stable one at any Fermi level.", "It was relaxed in r²SCAN in supercells of 80 and 160 sites, and from r²SCAN's structure in HSE06 and in PBEsol in 80, each at that method's own lattice constants, in a uniform background charge. Its distances and stretching constants are given for the large supercell in r²SCAN, and for the small one in the other two.", "In each of those, force constants were calculated for the first neighbours of the vacant site, and for any far-moved or spin-bearing atoms and their neighbours, by moves of ±0.02 Å, with symmetry used for equivalent atoms. In r²SCAN's small supercell that was done for the nearest 12 atoms, out to about the second neighbours, and every method takes the outer ones' part from there. HSE06 and PBEsol take the change from the small supercell to the large one from r²SCAN. Further out, to about 9 Å, the change in the force constants comes from the defect's strain and the pure crystal's third-order constants.", "Each phonon's rate of scattering is the T-matrix's, which holds to all orders for one defect in an endless crystal (after Mingo and others, 2010). It's averaged over the defect's orientations, multiplied by the concentration, and added to the phonon's other rates. A rate that is given for a frequency is a weighted mean over the phonons within about 12% of it, each scaled to it as the fourth power (or within about 20% and as the square, for the pure crystal's). So near a sharp resonance it can be far from the rate at that very frequency. Mass and bonds interfere, so their separate parts don't add up to the whole. A resonance here is a frequency at which one scattering channel's phase shift rises through an odd multiple of π/2, where that channel scatters as strongly as it can. It may be sharp or very broad, and is counted only if the shift goes on by at least 0.1π before it falls back. The shifts are found with the crystal's spectrum smoothed over about 0.2% of its highest frequency, so a resonance that needs a sharper feature of that spectrum, such as a flat band's edge, isn't counted. In 200 tests on coarser grids of frequencies and wavevectors, 96% gave the same result within 3%. In the others the lowest resonance moved by up to 60%, or was found on only one grid.", "The pure crystal was relaxed in each method, at 0 K and with no thermal expansion. HSE06's was relaxed in r²SCAN with the hybrid's change in the forces and stress added, as found in a supercell of 80 atoms.", "Its harmonic force constants come from moving each atom by ±0.02 Å, in r²SCAN in a supercell of 160 atoms. HSE06's and PBEsol's are those, plus the method's own difference from r²SCAN in 80 atoms. Each supercell has one k-point, away from Γ, and a cutoff of 420 eV. The dipoles' long-range part has VASP's Born charges in PBEsol, and the electronic permittivity in r²SCAN from our DFT code. It's multiplied by 1.06 in HSE06 and 0.88 in PBEsol, as fitted to their distant force constants.", "Its third- and fourth-order constants were fitted to the forces in small, randomly shaken supercells, in r²SCAN and in PBEsol. HSE06 has no fit of its own. It takes r²SCAN's, with the third order multiplied by 1.03, the ratio of the two methods' cubic forces in one shaken supercell.", "The conductivity is the lattice's alone, with three-phonon, four-phonon and natural isotope scattering, and is a mean over directions unless one is named. Relaxation times were summed over a mesh of 343 wavevectors, except in the three lowest branches, which our own script summed over 6,000 distinct ones that crowd towards Γ. There the three- and four-phonon rates are interpolated, with the three-phonon ones near Γ calculated on meshes two and four times as fine. For longer waves than were calculated, both are taken to fall as the square of the frequency. What the full solution of the Boltzmann equation adds to the relaxation times' result was taken from a mesh of 125 wavevectors, and the tunnelling between branches was added."], "known_error": "This method missed our pass mark against measurements at 300 K. For 11 impurities that give few free carriers, r²SCAN's added thermal resistivity is typically off by a factor of 1.6, either way, where the mark was 1.5. The worst three are off by 2.5 to 3, and the conductivity itself typically by 22%. Of 21 pairs of their samples that differ clearly, 15 are in the right order. A twelfth impurity gave no result. No oxide is in that check. It's much worse for dopants that give free carriers. For five in Si, 3C-SiC and GaN, the measured added resistivity is typically four times r²SCAN's, and can be far more, probably because the carriers' own scattering is left out. So these values aren't those of a crystal with that many free carriers. The change in the force constants is cut off beyond the nearest atoms, in every method alike. Against r²SCAN's own forces for a frozen sound wave, on ten dopants, that put the bonds' part of the scattering off by about 10% in the middle of the acoustic band, and by a typical factor of 1.5 (2.7 at worst) at the lowest frequencies tested, either way. Against published calculations of 12 defects, r²SCAN's added resistivity is within 40% for nine. For three shallow dopants it's about two to four times smaller than theirs, which we haven't explained."}, "results": {"r²SCAN": {"mean_conductivity_at_300_K_without_free_carriers_W_per_m_K": {"pure": 12.9, "1e17 per cm³": 12.9, "1e18 per cm³": 12.8, "1e19 per cm³": 12.4, "1e20 per cm³": 9.66, "1e21 per cm³": 4.75}, "defects_per_cm3_that_lower_it_by": {"a tenth": 2.8e+19, "half": 4.3e+20}, "with_1e20_defects_per_cm3": {"fall_at_300_K_percent": 25, "added_thermal_resistivity_at_300_K_m_K_per_kW": 26, "other_conductivities_W_per_m_K": {"at 200 K": {"pure": 22.4, "with_defects": 14.2}, "at 400 K": {"pure": 9.29, "with_defects": 7.55}, "at 600 K": {"pure": 6.12, "with_defects": 5.37}, "with boundaries that limit free paths to 20 nm, at 300 K": {"pure": 3.85, "with_defects": 3.2}, "with boundaries that limit free paths to 100 nm, at 300 K": {"pure": 6.41, "with_defects": 4.89}, "with boundaries that limit free paths to 1000 nm, at 300 K": {"pure": 10.1, "with_defects": 7.41}}, "below_which_half_of_the_heat_is_carried_by_relaxation_times_at_300_K": {"frequency_THz": {"pure": 1.6}, "free_path_nm": {"pure": 140}}, "mean_scattering_rates_of_phonons_at_300_K_per_ns": {"0.5 THz": {"by_the_defects": 0.15, "in_the_pure_crystal": 4.0}, "1 THz": {"by_the_defects": 2.3, "in_the_pure_crystal": 14}, "1.5 THz": {"by_the_defects": 12, "in_the_pure_crystal": 30}, "2 THz": {"by_the_defects": 37, "in_the_pure_crystal": 52}, "3 THz": {"by_the_defects": 94, "in_the_pure_crystal": 110}, "4 THz": {"by_the_defects": 110, "in_the_pure_crystal": 190}}}, "lowest_resonance": {"frequency_THz": 3.9}, "the_neighbours_of_the_empty_site": [{"to": "2 O", "distance_Å": 2.26}, {"to": "2 O", "distance_Å": 2.48}, {"to": "2 O", "distance_Å": 2.56}], "In's_neighbours_in_the_pure_crystal": [{"to": "2 O", "distance_Å": 2.14, "stretching_constant_eV_per_Å2": 6.1}, {"to": "2 O", "distance_Å": 2.21, "stretching_constant_eV_per_Å2": 3.6}, {"to": "2 O", "distance_Å": 2.23, "stretching_constant_eV_per_Å2": 3.3}]}, "HSE06": {"mean_conductivity_at_300_K_without_free_carriers_W_per_m_K": {"pure": 12.3, "1e17 per cm³": 12.3, "1e18 per cm³": 12.2, "1e19 per cm³": 11.9, "1e20 per cm³": 9.49, "1e21 per cm³": 4.8}, "defects_per_cm3_that_lower_it_by": {"a tenth": 3.3e+19, "half": 5e+20}, "with_1e20_defects_per_cm3": {"fall_at_300_K_percent": 23, "added_thermal_resistivity_at_300_K_m_K_per_kW": 24, "other_conductivities_W_per_m_K": {"at 200 K": {"pure": 21.1, "with_defects": 14.0}, "at 400 K": {"pure": 8.93, "with_defects": 7.41}, "at 600 K": {"pure": 5.99, "with_defects": 5.32}, "with boundaries that limit free paths to 20 nm, at 300 K": {"pure": 3.85, "with_defects": 3.24}, "with boundaries that limit free paths to 100 nm, at 300 K": {"pure": 6.29, "with_defects": 4.92}, "with boundaries that limit free paths to 1000 nm, at 300 K": {"pure": 9.77, "with_defects": 7.37}}, "below_which_half_of_the_heat_is_carried_by_relaxation_times_at_300_K": {"frequency_THz": {"pure": 1.6}, "free_path_nm": {"pure": 130}}, "mean_scattering_rates_of_phonons_at_300_K_per_ns": {"0.5 THz": {"by_the_defects": 0.14, "in_the_pure_crystal": 4.2}, "1 THz": {"by_the_defects": 2.1, "in_the_pure_crystal": 14}, "1.5 THz": {"by_the_defects": 10, "in_the_pure_crystal": 32}, "2 THz": {"by_the_defects": 33, "in_the_pure_crystal": 55}, "3 THz": {"by_the_defects": 94, "in_the_pure_crystal": 120}, "4 THz": {"by_the_defects": 110, "in_the_pure_crystal": 210}}}, "lowest_resonance": {"frequency_THz": 4.0}, "the_neighbours_of_the_empty_site": [{"to": "2 O", "distance_Å": 2.26}, {"to": "2 O", "distance_Å": 2.48}, {"to": "2 O", "distance_Å": 2.53}], "In's_neighbours_in_the_pure_crystal": [{"to": "2 O", "distance_Å": 2.13, "stretching_constant_eV_per_Å2": 5.9}, {"to": "2 O", "distance_Å": 2.21, "stretching_constant_eV_per_Å2": 3.4}, {"to": "2 O", "distance_Å": 2.22, "stretching_constant_eV_per_Å2": 3.3}]}, "PBEsol": {"mean_conductivity_at_300_K_without_free_carriers_W_per_m_K": {"pure": 12.2, "1e17 per cm³": 12.2, "1e18 per cm³": 12.1, "1e19 per cm³": 11.7, "1e20 per cm³": 9.1, "1e21 per cm³": 4.47}, "defects_per_cm3_that_lower_it_by": {"a tenth": 2.8e+19, "half": 4.2e+20}, "with_1e20_defects_per_cm3": {"fall_at_300_K_percent": 25, "added_thermal_resistivity_at_300_K_m_K_per_kW": 28, "other_conductivities_W_per_m_K": {"at 200 K": {"pure": 21.1, "with_defects": 13.3}, "at 400 K": {"pure": 8.81, "with_defects": 7.11}, "at 600 K": {"pure": 5.85, "with_defects": 5.1}, "with boundaries that limit free paths to 20 nm, at 300 K": {"pure": 3.67, "with_defects": 3.03}, "with boundaries that limit free paths to 100 nm, at 300 K": {"pure": 6.1, "with_defects": 4.62}, "with boundaries that limit free paths to 1000 nm, at 300 K": {"pure": 9.62, "with_defects": 6.98}}, "below_which_half_of_the_heat_is_carried_by_relaxation_times_at_300_K": {"frequency_THz": {"pure": 1.5}, "free_path_nm": {"pure": 130}}, "mean_scattering_rates_of_phonons_at_300_K_per_ns": {"0.5 THz": {"by_the_defects": 0.17, "in_the_pure_crystal": 4.2}, "1 THz": {"by_the_defects": 2.6, "in_the_pure_crystal": 14}, "1.5 THz": {"by_the_defects": 14, "in_the_pure_crystal": 31}, "2 THz": {"by_the_defects": 43, "in_the_pure_crystal": 56}, "3 THz": {"by_the_defects": 98, "in_the_pure_crystal": 120}, "4 THz": {"by_the_defects": 110, "in_the_pure_crystal": 190}}}, "lowest_resonance": {"frequency_THz": 4.6}, "the_neighbours_of_the_empty_site": [{"to": "2 O", "distance_Å": 2.24}, {"to": "2 O", "distance_Å": 2.45}, {"to": "2 O", "distance_Å": 2.55}], "In's_neighbours_in_the_pure_crystal": [{"to": "2 O", "distance_Å": 2.14, "stretching_constant_eV_per_Å2": 5.8}, {"to": "2 O", "distance_Å": 2.21, "stretching_constant_eV_per_Å2": 3.5}, {"to": "2 O", "distance_Å": 2.23, "stretching_constant_eV_per_Å2": 3.3}]}}, "agreement": "At 300 K, 1e20 of these defects per cm³ lower the mean conductivity by 25% in r²SCAN, 23% in HSE06 and 25% in PBEsol. So the methods agree closely on the added resistivity, whose largest value is 1.16 times the smallest. The lowest resonance is at 3.9 THz in r²SCAN, 4.0 THz in HSE06 and 4.6 THz in PBEsol.", "structure": {"host": {"cell_in_Å": {"r²SCAN": {"a": 10.176}, "HSE06": {"a": 10.151}, "PBEsol": {"a": 10.17}}, "sites_in_r²SCAN": [["In", "8a", 0.0, 0.0, 0.0], ["In", "24d", 0.2838, 0.0, 0.25], ["O", "48e", 0.0954, 0.1402, 0.6321]], "starting_structure": "a measured one from the Crystallography Open Database"}, "nearby_atoms_in_r²SCAN_in_Å_from_the_empty_site_with_x_along_a_and_y_in_the_plane_of_a_and_b": [["O", -1.62, 1.04, 1.18], ["O", -1.62, -1.04, -1.18], ["O", 0.94, 1.49, -1.75], ["O", 0.94, -1.49, 1.75], ["O", 1.41, -1.63, -1.38], ["O", 1.41, 1.63, 1.38], ["In", -0.33, 2.14, 2.46], ["In", -0.33, -2.14, -2.46], ["In", 2.17, -0.02, -2.49], ["In", 2.17, 0.02, 2.49], ["In", 2.15, 2.5, -0.34], ["In", 2.15, -2.5, 0.34]]}, "notes": {"on all the methods": ["These values are for this defect alone, spread at random, with no clusters or precipitates. The higher concentrations may be far more than the crystal can dissolve.", "A charged defect comes with free carriers or with other defects that balance its charge, and their own scattering is left out, as is any heat that carriers conduct. For a shallow dopant, the free carriers can scatter more than the dopant does.", "The charge's pull on the ions is included only within the supercell. In 16 tests in r²SCAN, carrying it on to 11 Å by Coulomb's law typically raised the added resistivity by about 10% (from −4 to +21%), so it's probably a little low here, unless other charges screen that pull. The rates at the lowest frequencies typically rose by half, and at most nearly threefold, while some others fell. In 56 more tests it moved the lowest resonance by over 10% in about a tenth, and at most by a factor of two.", "Spin–orbit coupling is left out.", "In r²SCAN, the added resistivity at 1e20 per cm³ changes by 3.3% without the finest mesh of wavevectors, by relaxation times, and by 21% if the second neighbours' own force constants come from the strain alone. So the change in the bonds reaches far, and some of it probably lies beyond the atoms that were moved.", "The pure crystal's own force constants and scattering rates were calculated once beforehand, in 3,267 core-hours, which the runs below leave out.", "VASP prints its BRMIX warning once in a charged cell's first, rough run, since that starts from neutral atoms' density. That one is harmless."]}, "run_times": ["r²SCAN relaxation in VASP, 4 runs (79 atoms): 239 to 1,523 s each on 16 vCPUs (AMD EPYC, Intel Xeon).", "r²SCAN force constants in VASP, 2 runs (79 atoms): 1,767 to 2,660 s each on 16 vCPUs (AMD EPYC).", "the change in the force constants, and the supercell's stability, 4 runs: 2 to 3 s each on 4 vCPUs (AMD EPYC, Intel Xeon).", "r²SCAN relaxation in VASP, 2 runs (159 atoms): 565 to 3,044 s each on 32 vCPUs (AMD EPYC, Intel Xeon).", "r²SCAN force constants in VASP, 3 runs (159 atoms): 3,259 to 3,374 s each on 32 vCPUs (AMD EPYC, Intel Xeon).", "the T-matrix, and the Boltzmann equation in phono3py, 3 runs: 233 to 308 s each on 16 vCPUs (AMD EPYC, Intel Xeon).", "the scattering's phase shifts, for any resonances, 3 runs: 75 to 112 s each on 16 vCPUs (AMD EPYC).", "HSE06 relaxation in VASP (79 atoms): 1,234 s on 32 vCPUs (AMD EPYC).", "HSE06 force constants in VASP, 3 runs (79 atoms): 1,275 to 5,376 s each on 32 vCPUs (AMD EPYC, Intel Xeon).", "PBEsol relaxation in VASP (79 atoms): 243 s on 16 vCPUs (AMD EPYC).", "PBEsol force constants in VASP (79 atoms): 956 s on 16 vCPUs (AMD EPYC)."]}